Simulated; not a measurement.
{"material": "amorphous Ta₀.₆Ti₀.₄O₁.₉₇N₀.₂₂ on 4H-SiC", "family": "amorphous insulators on GaN and silicon carbide", "design": {"channel": "4H-SiC", "host": "Ta", "guest": "Ti", "share": 0.4, "nitrogen": 0.1}, "what": "one cell of amorphous Ta₀.₆Ti₀.₄O₁.₉₇N₀.₂₂", "formula": "Ta19Ti13N7O63", "method": "Quenched from the melt with the learned potential PET-MAD, which also gave the vibrations, and relaxed with its cell in r²SCAN (our DFT code). The gap with vibrations is from one snapshot, so its difference from the gap at rest is noisy. A gap is at Γ. It passes over one filled level for every 20 anions, and up to as many empty ones that are spread over fewer than ten atoms. The optical permittivity is from r²SCAN in VASP.", "check_against_measurements": {"summary": "Barriers for holes were compared with 18 photoemission values from three groups, mostly of simple oxides on GaN. A change of insulator within one group's values was 0.63 eV off, against 1.03 eV for predicting no change, but among the metal oxides alone it was hardly better than predicting no change. Barriers for electrons failed the same check (1.6 eV off, no better than no change), and oxynitrides, the interface's own dipole and the other properties are unchecked.", "properties": {"barrier for holes": {"bar": "missed, with an error in a change of 0.63 eV, where 0.5 was allowed and predicting no change gives 1.03", "least_change_taken_as_resolved": "0.65 eV"}}, "failed": {"barrier for electrons": "an error in a change of 1.63 eV, against a bar of 0.50 and 1.60 for predicting no change"}}, "caveats": ["The hybrid's gaps of these glasses can miss those of real films by about 2 eV either way. Silica's is 9.9 eV against a measured 8.9 (Afanas'ev and Stesmans, 2000), and MgO's barriers on GaN are 2.3 eV for holes and 0.1 for electrons, against a measured 1.2 and 2.8 (Supardan and colleagues, 2019)."], "caution": "Some of these results are doubtful; see the notes after them.", "quench_ps": 14.4, "partly_crystallised": false, "density_g_cm3": 6.057, "optical_permittivity_zz": 4.688, "gap_ev": {"r2scan": 3.086, "hse06": 3.955, "dielectric_dependent_pbe0": 4.399, "dielectric_dependent_pbe0_with_vibrations": 4.426}, "cations": {"Ta": {"anions_around": 5.632, "median_bond_angstrom": 1.972}, "Ti": {"anions_around": 5.231, "median_bond_angstrom": 1.926}}, "largest_force_left_ev_angstrom": 0.031, "structure_from_learned_potential": {"lattice_angstrom": [[11.193, 0.0, 0.0], [0.0, 11.193, 0.0], [0.0, 0.0, 11.193]], "sites_fractional": [["O", 0.7892, 0.3802, 0.6444], ["Ta", 0.0796, 0.1708, 0.8404], ["Ta", 0.9037, 0.4517, 0.7404], ["Ta", 0.8554, 0.4823, 0.0636], ["O", 0.5587, 0.5967, 0.2953], ["O", 0.1274, 0.9735, 0.4171], ["O", 0.6278, 0.9352, 0.7282], ["Ta", 0.6177, 0.3715, 0.5924], ["Ta", 0.0533, 0.8568, 0.7415], ["O", 0.9663, 0.5676, 0.6454], ["O", 0.8144, 0.0787, 0.3246], ["O", 0.8624, 0.5142, 0.234], ["Ta", 0.3213, 0.9543, 0.762], ["Ti", 0.8517, 0.7103, 0.6185], ["O", 0.2951, 0.0904, 0.3088], ["O", 0.9296, 0.8634, 0.3556], ["O", 0.8962, 0.3063, 0.1358], ["O", 0.6008, 0.9886, 0.2137], ["Ti", 0.1037, 0.0828, 0.5431], ["O", 0.4679, 0.0593, 0.0129], ["Ti", 0.2844, 0.3852, 0.1799], ["Ta", 0.6617, 0.1572, 0.3226], ["O", 0.9967, 0.8074, 0.5772], ["O", 0.3622, 0.6703, 0.0072], ["N", 0.4167, 0.8891, 0.6217], ["O", 0.578, 0.4242, 0.7457], ["O", 0.1979, 0.2774, 0.9173], ["O", 0.4504, 0.3404, 0.5231], ["O", 0.681, 0.1196, 0.9163], ["Ta", 0.7597, 0.7173, 0.9053], ["N", 0.6019, 0.5127, 0.4943], ["O", 0.6748, 0.2789, 0.4288], ["Ti", 0.5909, 0.4401, 0.9133], ["N", 0.8164, 0.6067, 0.477], ["O", 0.5245, 0.7751, 0.142], ["O", 0.9136, 0.7622, 0.7803], ["O", 0.4362, 0.8493, 0.8478], ["Ta", 0.7762, 0.2052, 0.0274], ["O", 0.7787, 0.6341, 0.0596], ["O", 0.2582, 0.4636, 0.039], ["N", 0.0086, 0.9924, 0.8309], ["O", 0.1955, 0.2066, 0.4809], ["Ti", 0.6614, 0.8524, 0.1481], ["O", 0.4662, 0.307, 0.9167], ["O", 0.85, 0.548, 0.8633], ["O", 0.0152, 0.4909, 0.0185], ["Ta", 0.164, 0.993, 0.2405], ["O", 0.0731, 0.1832, 0.679], ["O", 0.899, 0.8137, 0.9948], ["Ta", 0.3833, 0.7847, 0.4856], ["O", 0.7126, 0.7757, 0.2865], ["N", 0.7397, 0.3723, 0.9734], ["Ti", 0.1472, 0.44, 0.9306], ["O", 0.4331, 0.6563, 0.7314], ["O", 0.677, 0.2204, 0.1675], ["O", 0.3441, 0.5501, 0.2375], ["O", 0.1473, 0.8204, 0.2594], ["O", 0.8169, 0.0345, 0.0897], ["O", 0.1734, 0.9715, 0.6498], ["Ta", 0.4613, 0.6122, 0.1391], ["O", 0.2093, 0.5551, 0.8282], ["O", 0.4102, 0.1072, 0.5493], ["O", 0.5583, 0.7466, 0.531], ["O", 0.4547, 0.0687, 0.7828], ["O", 0.4143, 0.8753, 0.3503], ["Ta", 0.9428, 0.9711, 0.9985], ["Ti", 0.4573, 0.4912, 0.4066], ["Ti", 0.3687, 0.196, 0.9608], ["Ti", 0.547, 0.7801, 0.7077], ["O", 0.6559, 0.0242, 0.4765], ["O", 0.6202, 0.6032, 0.9046], ["Ta", 0.3562, 0.2141, 0.4308], ["O", 0.7074, 0.7089, 0.7218], ["O", 0.2178, 0.775, 0.5045], ["Ta", 0.8318, 0.9637, 0.4474], ["O", 0.6205, 0.1961, 0.6502], ["Ta", 0.5569, 0.0514, 0.6195], ["O", 0.3049, 0.9532, 0.1456], ["O", 0.9362, 0.0487, 0.5419], ["Ta", 0.0765, 0.7833, 0.4066], ["O", 0.3766, 0.6109, 0.4717], ["O", 0.371, 0.3535, 0.3262], ["Ta", 0.6682, 0.6708, 0.4185], ["N", 0.6673, 0.8545, 0.9597], ["O", 0.3309, 0.2432, 0.1113], ["O", 0.0505, 0.6205, 0.382], ["O", 0.0575, 0.1303, 0.259], ["O", 0.4909, 0.1422, 0.3289], ["O", 0.7668, 0.8215, 0.5251], ["Ti", 0.0026, 0.2799, 0.2601], ["O", 0.08, 0.9814, 0.087], ["O", 0.9533, 0.3546, 0.3978], ["O", 0.1337, 0.3669, 0.2275], ["Ti", 0.4288, 0.9999, 0.2347], ["Ti", 0.9229, 0.5155, 0.3822], ["Ta", 0.3165, 0.6829, 0.8492], ["N", 0.2056, 0.8128, 0.8138], ["O", 0.5211, 0.4766, 0.0719], ["O", 0.2369, 0.079, 0.8556], ["O", 0.9385, 0.1685, 0.9479], ["O", 0.0199, 0.3557, 0.8158], ["Ti", 0.571, 0.9947, 0.9043]]}, "structure_after_r2scan": {"lattice_angstrom": [[11.781, -0.193, -0.193], [-0.193, 10.964, -0.271], [-0.193, -0.271, 10.98]], "sites_fractional": [["O", 0.7769, 0.3692, 0.6445], ["Ta", 0.0705, 0.1778, 0.8375], ["Ta", 0.8894, 0.4508, 0.7357], ["Ta", 0.8609, 0.4821, 0.0805], ["O", 0.5878, 0.5852, 0.2953], ["O", 0.1432, 0.9627, 0.4033], ["O", 0.6079, 0.9506, 0.744], ["Ta", 0.6096, 0.3809, 0.6039], ["Ta", 0.0796, 0.8552, 0.7332], ["O", 0.963, 0.5345, 0.6148], ["O", 0.7865, 0.0554, 0.34], ["O", 0.8726, 0.504, 0.2515], ["Ta", 0.3203, 0.961, 0.7624], ["Ti", 0.8962, 0.7058, 0.6038], ["O", 0.2885, 0.1027, 0.2913], ["O", 0.9519, 0.8425, 0.333], ["O", 0.9106, 0.3002, 0.1338], ["O", 0.5816, 0.9988, 0.2175], ["Ti", 0.1085, 0.0794, 0.5325], ["O", 0.4589, 0.0689, 0.0346], ["Ti", 0.2775, 0.395, 0.179], ["Ta", 0.6486, 0.151, 0.3408], ["O", 0.022, 0.7973, 0.5569], ["O", 0.3852, 0.6486, 0.0023], ["N", 0.4093, 0.9015, 0.6198], ["O", 0.5883, 0.4443, 0.7614], ["O", 0.1746, 0.2954, 0.9205], ["O", 0.4591, 0.3503, 0.5167], ["O", 0.6706, 0.1177, 0.9361], ["Ta", 0.7252, 0.7122, 0.9207], ["N", 0.6005, 0.5301, 0.5123], ["O", 0.6682, 0.2847, 0.4432], ["Ti", 0.597, 0.415, 0.9308], ["N", 0.8178, 0.6069, 0.4703], ["O", 0.5383, 0.763, 0.1701], ["O", 0.9649, 0.7366, 0.7576], ["O", 0.4336, 0.8523, 0.8512], ["Ta", 0.7813, 0.1995, 0.0464], ["O", 0.7906, 0.6327, 0.0654], ["O", 0.2196, 0.491, 0.0603], ["N", 0.0256, 0.9882, 0.8269], ["O", 0.1952, 0.2064, 0.4752], ["Ti", 0.6553, 0.8671, 0.1711], ["O", 0.47, 0.3031, 0.9073], ["O", 0.8182, 0.5689, 0.8259], ["O", 0.9969, 0.5102, 0.0057], ["Ta", 0.1619, 0.981, 0.2258], ["O", 0.076, 0.1804, 0.6734], ["O", 0.8615, 0.8234, 0.9381], ["Ta", 0.3933, 0.8019, 0.4662], ["O", 0.723, 0.8092, 0.3186], ["N", 0.7503, 0.3681, 0.9807], ["Ti", 0.1309, 0.4568, 0.9318], ["O", 0.4252, 0.6547, 0.7226], ["O", 0.6954, 0.2157, 0.1873], ["O", 0.3842, 0.5349, 0.217], ["O", 0.1568, 0.8004, 0.2375], ["O", 0.8264, 0.0313, 0.0923], ["O", 0.1828, 0.9724, 0.6434], ["Ta", 0.5005, 0.5954, 0.1207], ["O", 0.2101, 0.559, 0.8293], ["O", 0.3991, 0.1247, 0.5568], ["O", 0.5608, 0.7719, 0.5288], ["O", 0.445, 0.0777, 0.8057], ["O", 0.4063, 0.8991, 0.336], ["Ta", 0.9367, 0.9708, 0.9823], ["Ti", 0.4673, 0.4942, 0.3952], ["Ti", 0.3735, 0.1889, 0.9525], ["Ti", 0.5339, 0.786, 0.7053], ["O", 0.6144, 0.039, 0.4824], ["O", 0.5952, 0.5996, 0.9584], ["Ta", 0.3491, 0.2199, 0.4276], ["O", 0.6685, 0.7243, 0.7559], ["O", 0.2368, 0.7674, 0.4837], ["Ta", 0.8472, 0.9264, 0.4227], ["O", 0.5985, 0.2128, 0.6722], ["Ta", 0.5386, 0.0625, 0.6268], ["O", 0.2902, 0.9566, 0.1248], ["O", 0.9558, 0.0317, 0.5109], ["Ta", 0.0989, 0.7687, 0.3877], ["O", 0.3969, 0.6239, 0.4445], ["O", 0.3407, 0.3707, 0.3429], ["Ta", 0.6712, 0.6685, 0.4337], ["N", 0.6479, 0.8589, 0.989], ["O", 0.3286, 0.2613, 0.0976], ["O", 0.058, 0.6021, 0.3841], ["O", 0.0586, 0.1165, 0.2481], ["O", 0.4814, 0.1656, 0.3209], ["O", 0.7924, 0.8252, 0.5514], ["Ti", 0.0137, 0.2714, 0.2623], ["O", 0.0592, 0.9432, 0.083], ["O", 0.9572, 0.3377, 0.4035], ["O", 0.1349, 0.3622, 0.2336], ["Ti", 0.415, 0.0255, 0.2083], ["Ti", 0.9321, 0.5022, 0.4076], ["Ta", 0.3264, 0.6823, 0.8494], ["N", 0.2206, 0.8171, 0.815], ["O", 0.5506, 0.4355, 0.0926], ["O", 0.2398, 0.0966, 0.8553], ["O", 0.9295, 0.1531, 0.9376], ["O", 0.9956, 0.3516, 0.8158], ["Ti", 0.5667, 0.9903, 0.9178]]}, "notes_on_the_results": {"known_limit": "Against 12 measured cases on GaN and SiC, ten of this method's conduction edges were within about 0.8 eV, as often high as low. MgO's was about 3 eV too low, and that of an oxide of Al and Ti 1.5 eV too high. So a change in the barrier for electrons between insulators was no better than predicting none. "}, "run_times": ["r²SCAN and HSE06 on the channel's crystal in our DFT code (8 atoms): 8 s on 16 vCPUs (Intel Xeon).", "melt, quench and vibrations of the glass with PET-MAD, 6 runs (102 atoms): 903 to 2,174 s each on 4 vCPUs (AMD EPYC, Intel Xeon).", "r²SCAN relaxation of the glass in our DFT code, 6 runs (102 atoms): 172 to 841 s each on 16 vCPUs (AMD EPYC, Intel Xeon).", "levels of the glass in our DFT code, once with HSE06 and twice with dielectric-dependent PBE0, 6 runs (102 atoms): 287 to 978 s each on 16 vCPUs (AMD EPYC, Intel Xeon).", "melt and quench of the insulator on the channel with PET-MAD, 10 runs (275 atoms): 921 to 2,234 s each on 16 vCPUs (AMD EPYC, Intel Xeon).", "r²SCAN relaxation of the stack in our DFT code, 10 runs (371 atoms): 203 to 427 s each on 16 vCPUs (AMD EPYC, Intel Xeon)."]}